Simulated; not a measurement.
{"formula": "Cs2PoBr6", "space_group": "Fm-3m", "property": "dielectric response", "method": {"name": "r²SCAN perturbation theory for the field, and r²SCAN+rVV10 finite displacements for the vibrations, at 0 K", "program": "dft", "known_error": "In our tests against measurements, in r²SCAN, electronic permittivities of main-group and closed-shell compounds were typically 4% too high (65 crystals), and static ones under 20 were 4% off (85, mostly measured at room temperature), but no tested crystal had Po."}, "notes": ["The indices and the reflectance, at normal incidence, hold well below the gap and above the vibrations, and the polarisability is by Clausius and Mossotti's relation.", "Tensors have x along a and y in the plane of a and b, and a Born tensor is that of the atom at its site's listed position, with a row for each direction of the field.", "The listed frequencies are harmonic, at Γ and transverse, with each degenerate set given once. Stability away from Γ wasn't calculated.", "The values leave out spin–orbit coupling.", "The remaining notes are on the crystal's structure and ground state.", "Nearly all the compounds of Po from which the hull is built are copies of like elements' compounds, so a missing competing phase is likelier than usual.", "Without spin–orbit coupling, the gap in r²SCAN+rVV10 of a compound of Pb, Bi or Po can be far wider than the real one, as it is in PbTe and Bi₂Te₃.", "With spin–orbit coupling a gap in r²SCAN+rVV10 is usually too narrow, so it needn't be nearer the real one than the gap without."], "values": {"static_permittivity": 6.86, "electronic_permittivity": 3.78, "ionic_permittivity": 3.08, "refractive_index": 1.94, "principal_refractive_indices": [1.945, 1.945, 1.945], "birefringence": 0.0, "reflectance_below_the_gap": 0.103, "electronic_polarisability_Å3_per_formula_unit": 37.7, "static_permittivity_tensor": [[6.86, 0, 0], [0, 6.86, 0], [0, 0, 6.86]], "electronic_permittivity_tensor": [[3.78, 0, 0], [0, 3.78, 0], [0, 0, 3.78]], "born_charges_e": [{"site": "Cs", "mean": 1.31}, {"site": "Po", "mean": 4.34}, {"site": "Br", "mean": -1.16, "tensor": [[-2.28, 0, 0], [0, -0.6, 0], [0, 0, -0.6]]}], "infrared_active_frequencies_cm-1": [50, 83, 176], "permittivity_that_each_adds": [1.72, 0.28, 1.08], "other_optical_frequencies_cm-1": [29, 44, 62, 88, 154, 180], "highest_polar_longitudinal_frequency_cm-1": 200}, "structure": {"cell": {"a": 10.953}, "sites": [["Cs", "8c", 0.25, 0.25, 0.25], ["Po", "4a", 0, 0, 0], ["Br", "24e", 0.2526, 0, 0]], "relaxed_in": "r²SCAN+rVV10", "starting_structure": "a calculated one from the Materials Cloud three-dimensional crystals database, as copied in the data set Massive Atomic Diversity"}, "ground_state": {"method": "r²SCAN+rVV10", "program": "dft", "energy_above_hull_meV_per_atom": 0, "magnetic_order": "none"}, "notes_on_the_results": {"notes": ["Of the 3.08 that the ions add to the mean permittivity, 1.72 comes from the vibration at 50 cm⁻¹ (kinetic energy 69% Cs, 16% Br and 15% Po), 1.08 from that at 176 cm⁻¹ (54% Br and 46% Po) and 0.28 from that at 83 cm⁻¹ (79% Br and 17% Po). The polar vibrations' mean frequency, weighted by what each adds and taken over inverse squares, is 63 cm⁻¹.", "The lowest optical vibration's kinetic energy is 100% Br, and the highest one's 100% Br.", "The structure's symmetry forbids piezoelectricity."]}, "run_times": {"this_property": ["r²SCAN+rVV10 finite-difference Γ-point phonons with their ground state (9 atoms, 3×3×3 k-mesh): 75 s on 16 vCPUs (AMD EPYC).", "r²SCAN DFPT permittivity and Born charges with their ground state (9 atoms, 3×3×3 k-mesh, 4×4×4 k-mesh for the field's response in a reduced basis, 8×8×8 k-mesh for the sum of the electric susceptibility): 4.0 min on 4 vCPUs (Intel Xeon).", "Together these used 36 vCPU-minutes."]}}